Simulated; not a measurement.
{"formula": "SrMg3Si3", "space_group": "Cmcm", "property": "surface energy and work function", "of": {"face": "(1 1 0)", "termination": "Sr, with Mg at 0.40 Å beneath it as cut"}, "method": {"name": "r²SCAN on a slab", "program": "dft", "known_error": "In our r²SCAN tests, work functions were 0.2 eV too low on average and up to 0.7 (37 faces of 16 crystals), and five elements' mean surface energies within 21% of measurement; compounds' are untested."}, "notes": ["The surface stress is rough: in our test on one face of a metal, it went from 0.8 to 1.9 N/m with the mesh and the thickness.", "The cut breaks 14.6 Sr–Si (3.17 to 3.40 Å), 8.8 Mg–Mg (3.19 Å), 8.8 Mg–Si (2.75 to 2.77 Å) and 2.9 Sr–Mg (3.54 Å) bonds per nm², for the two new faces together.", "The slab is bare and stoichiometric. A learned potential (PET-OMat) chose its cut and starting positions, from which r²SCAN relaxed it. A reconstruction may have been missed, and no other thickness was tried."], "caution": "Some of these results are doubtful; see the notes after them.", "structure": {"cell": {"a": 4.543, "b": 30.3, "c": 4.476}, "sites": [["Sr", "4c", 0, 0.0561, 0.25], ["Mg", "4c", 0, 0.6458, 0.25], ["Mg", "4c", 0, 0.7496, 0.25], ["Mg", "4c", 0, 0.8538, 0.25], ["Si", "4c", 0, 0.1979, 0.25], ["Si", "4c", 0, 0.4048, 0.25], ["Si", "4c", 0, 0.483, 0.25]], "relaxed_in": "r²SCAN", "starting_structure": "a calculated one, made by putting other elements into a structure from the Materials Project or the Crystallography Open Database and relaxing it with the learned potential PET-OMat", "slab": {"atoms": 42, "thickness_A": 13.5, "surface_cell": {"a": 4.48, "b": 15.32, "gamma": 90.0}}}, "values": {"surface_energy_J_per_m2": 0.97, "work_function_eV": 3.06, "tensile_surface_stress_averaged_over_directions_N_per_m": 0.5, "outer_atoms_move_out_from_slab_middle_A": {"Sr": -0.15}}, "ground_state": {"method": "r²SCAN", "program": "dft", "energy_above_hull_meV_per_atom": 4, "magnetic_order": "none"}, "notes_on_the_results": {"notes": ["The final run, on a finer mesh than the relaxation's, leaves forces of up to 0.13 eV/Å, so the moves are rough."]}, "run_times": {"this_property": ["The learned potential PET-OMat, first guess at the structure, which DFT may not use (14 atoms): 8 s on 4 vCPUs (AMD EPYC).", "The learned potential PET-OMat, screening and relaxations of candidate slabs, 3 runs (at most 112 atoms): from 43 s (1 face) to 5.7 min (16 faces) on 16 vCPUs (AMD EPYC), summing to 8.1 min.", "r²SCAN relaxation in a fixed cell, 3 runs (cell with vacuum): from 78 s (42 atoms, 24 k-points, 5 steps) to 1.8 min (42 atoms, 27 k-points, 7 steps) on 16 vCPUs (Intel Xeon), summing to 4.8 min.", "r²SCAN single point, 6 runs: from 20 s (14 atoms, 754 k-points) to 3.1 min (42 atoms, 48 k-points, cell with vacuum) on 16 vCPUs, summing to 8.1 min.", "Together these used 5.6 vCPU-hours.", "These runs were for 3 cuts of its faces together."]}}